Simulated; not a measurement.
{"material": "amorphous SiO₂/largely crystalline HfO₂ with an oxide layer of 75% Gd and 25% In", "family": "dipole layers between amorphous silica and largely crystalline hafnia", "design": {"dopant": "Gd", "codopant": "In", "share": 25}, "added_cations_1e14_per_cm2": {"Gd": 5.44, "In": 1.81}, "method": "Learned potentials made this structure. NEP89 quenched the two films, and PET-MAD relaxed them, and then, with every mass set to 25 u, melted the middle of the stack at 5000 K, held it at 3200 K for 4.5 ps, cooled it to 1400 K in 9 ps and then to 100 K, and relaxed it. r²SCAN in VASP at 420 eV (PAW, Γ point, dipole correction) then relaxed it for up to 12 steps, towards 0.12 eV/Å. Atoms tagged 0 stayed where the potentials put them, and those tagged 2 moved as one body. A threshold shift is the vacuum step of a blank, which is the same stack with a layer of HfO₂, less this stack's. The learned potential is poor for open 4f shells, so it melted Y in place of Gd, and only the DFT relaxation tells the two apart. There Gd is trivalent, with its 4f electrons held in the core, so their levels are left out of the gap. Our DFT code has no PAW file of Eu, Gd or Yb with 4f in the core, so VASP calculated these cells. The undoped ones are our DFT code's.", "check_against_measurements": "This method missed its check: for six elements, differences between mean shifts were 0.32 V off, where 0.25 was allowed and predicting no change gives 0.44. That supports a large change's direction, and not its size. The other quantities are unchecked. Measured with Gd alone, in other stacks: about −0.35 V from a cap of unknown dose, though +0.11 V without the gate's silicon overlayer (Caraveo-Frescas et al., Applied Physics Letters, 2012). No measured shift was compared for In.", "limits": "There is no silicon channel, gate metal or fixed charge, and the layer was put at the interface by hand. The potentials have no explicit long-range electrostatics. PET-MAD's energies favour large dipoles more than r²SCAN's do, so it probably exaggerates differences between layers. The slab's free faces can set its gap. The melt's height is fixed by an assumed volume for each oxide, which the added thickness mostly repeats.", "note": "This is one small glass. Its step scatters from glass to glass by 0.6 to 1.2 V, depending on the layer, so only the mean of many is a prediction. A state's shares are of its weight inside VASP's PAW spheres, and another division would give other shares.", "zero_of_the_shifts": "The blank only adds HfO₂ to HfO₂, which should shift nothing, yet its vacuum step lies 0.26 ± 0.05 V from that of the stack with no layer, for an unknown cause. So the zero of these shifts is unsure by about that much, and those from the blank were mostly more negative than the measured ones.", "threshold_shift_of_all_cells_V": {"mean": -0.324, "standard_error": 0.075, "cells": 127, "mean_from_the_stack_with_no_layer": -0.064}, "r2SCAN": {"vacuum_step_hafnia_less_silica_eV": -1.951, "slab_gap_eV": 3.252, "highest_filled_state_shares": {"O": 0.94, "Si": 0.0, "Hf": 0.03, "Gd": 0.02, "In": 0.01}, "lowest_empty_state_shares": {"O": 0.31, "Si": 0.0, "Hf": 0.3, "Gd": 0.04, "In": 0.34}, "threshold_shift_V": 0.944, "largest_force_left_eV_per_angstrom": 0.104, "dopants": {"Gd": {"effective_coordination_number": 5.51, "oxygen_bond_angstrom": 2.283, "share_of_its_oxygens_on_Si": 0.36, "share_of_its_oxygens_on_Hf": 0.68}, "In": {"effective_coordination_number": 4.2, "oxygen_bond_angstrom": 2.095, "share_of_its_oxygens_on_Si": 0.22, "share_of_its_oxygens_on_Hf": 0.67}}, "Si_O_Si_bridges": 43, "oxygens_on_one_Si": 10, "O_O_bonds": 0}, "structure_from_the_learned_potentials": {"cell_angstrom": [10.5, 10.5, 29.0], "elements": "O Si O Si O O O O O O Si O Si O O O O Si O Si O O O Si O O Si O O O O Si Si Si O O Si O Si O O O O O O O Si Si Si O Si O Si Si O Si O O O O Si O Si Si O O O O O O Si O O Hf O O Hf Hf Hf Hf O Hf O O Hf O Hf Hf Hf Hf O Hf O O O Hf O O Hf Hf O O O O O O O O O O O Hf Hf O O O O O Hf O Hf Hf O Hf Hf O O O Hf O O O O O O O Hf O O O O O O O Gd O O O O O O O O Gd Gd O Gd Gd In O Gd In O O", "tags": "01110011101001001010010001100110000011100011000111010000011110111111101121121222211212222111122112211222212212121121222121121112222112111112121111111111111111111111", "positions_angstrom": [[3.092, 1.121, 7.483], [10.15, 7.64, 11.864], [4.948, 6.042, 10.089], [4.202, 9.44, 12.049], [2.183, 6.984, 5.692], [3.866, 6.94, 7.733], [1.882, 2.446, 9.214], [10.329, 6.635, 10.584], [4.539, 9.178, 13.585], [9.058, 6.115, 8.401], [1.446, 10.178, 11.153], [5.565, 9.463, 7.325], [1.804, 0.98, 8.449], [0.298, 4.491, 9.198], [3.583, 2.873, 5.669], [0.832, 9.074, 6.331], [9.398, 1.823, 9.959], [8.568, 6.41, 6.891], [1.778, 10.338, 9.562], [7.041, 9.083, 7.887], [3.903, 4.361, 7.966], [0.409, 7.142, 13.187], [1.005, 6.893, 8.004], [4.42, 4.039, 6.452], [9.868, 6.897, 6.002], [3.857, 8.061, 11.252], [6.868, 10.394, 10.487], [9.535, 0.22, 5.323], [8.294, 2.97, 7.952], [1.632, 3.709, 11.458], [2.852, 10.337, 11.924], [8.001, 0.454, 5.855], [0.483, 0.132, 6.057], [3.167, 1.306, 5.878], [6.786, 10.088, 5.117], [8.024, 4.979, 6.268], [8.038, 5.025, 14.454], [3.435, 3.225, 13.436], [7.696, 3.395, 12.16], [7.524, 7.674, 7.133], [7.779, 2.079, 5.677], [0.487, 0.898, 7.504], [7.076, 9.107, 9.495], [6.516, 2.621, 12.944], [7.997, 10.326, 7.384], [5.934, 3.531, 6.659], [3.774, 6.914, 6.088], [7.985, 2.422, 9.431], [1.664, 3.921, 9.849], [0.558, 8.876, 11.314], [7.532, 3.424, 6.6], [3.294, 5.604, 12.242], [3.947, 5.738, 8.839], [5.308, 9.598, 5.728], [4.627, 8.132, 5.377], [0.841, 7.464, 6.48], [4.285, 0.281, 5.311], [6.839, 1.258, 9.571], [5.515, 10.155, 11.325], [8.637, 7.949, 12.324], [9.428, 1.168, 11.43], [4.343, 5.45, 5.624], [0.009, 6.087, 9.087], [4.421, 6.571, 11.588], [7.568, 3.54, 10.557], [1.452, 4.635, 13.968], [6.819, 5.984, 14.836], [2.59, 5.279, 9.658], [8.196, 0.079, 11.46], [1.712, 0.873, 5.246], [2.464, 4.29, 12.722], [8.926, 2.274, 12.563], [3.818, 3.121, 21.876], [6.654, 8.331, 17.528], [5.147, 1.672, 19.255], [9.019, 8.367, 23.83], [7.831, 1.354, 14.408], [10.315, 3.116, 23.459], [2.404, 8.369, 22.358], [5.067, 3.117, 23.46], [6.539, 10.117, 22.068], [6.689, 1.256, 18.019], [8.042, 2.794, 17.983], [9.068, 6.616, 21.873], [9.114, 10.26, 19.77], [9.018, 1.369, 23.83], [10.315, 6.616, 23.458], [10.317, 10.116, 23.459], [7.652, 1.367, 22.355], [0.944, 6.458, 14.912], [2.695, 8.455, 20.15], [3.94, 3.213, 19.764], [6.762, 10.29, 14.135], [9.067, 10.116, 21.873], [3.77, 8.37, 23.834], [8.889, 6.541, 19.661], [7.875, 3.491, 15.088], [3.769, 4.873, 23.834], [2.403, 4.87, 22.359], [4.122, 6.61, 19.799], [0.634, 2.299, 16.612], [0.96, 4.867, 23.881], [3.769, 1.37, 23.833], [9.019, 4.868, 23.831], [1.29, 6.619, 22.07], [7.693, 6.751, 18.163], [9.069, 3.117, 21.872], [6.212, 8.366, 23.878], [9.412, 5.514, 15.14], [6.541, 3.116, 22.07], [0.437, 0.812, 11.769], [5.067, 10.116, 23.46], [1.571, 8.286, 18.2], [8.284, 8.405, 20.234], [6.211, 1.366, 23.881], [4.254, 4.578, 15.775], [1.29, 3.117, 22.071], [1.29, 10.119, 22.07], [7.654, 4.867, 22.355], [7.726, 1.286, 20.167], [2.402, 1.368, 22.359], [1.484, 5.105, 18.526], [0.087, 9.759, 18.431], [7.652, 8.367, 22.355], [4.078, 10.059, 19.522], [5.021, 4.868, 19.538], [9.389, 0.617, 15.234], [3.818, 10.118, 21.875], [5.066, 6.616, 23.459], [6.539, 6.616, 22.068], [3.819, 6.62, 21.874], [7.967, 4.84, 20.295], [0.622, 8.067, 16.4], [0.961, 8.367, 23.882], [3.777, 1.616, 15.592], [2.774, 1.28, 20.176], [8.89, 3.063, 19.779], [2.542, 4.923, 20.294], [2.592, 3.323, 18.25], [0.961, 1.366, 23.883], [2.74, 7.085, 14.986], [6.211, 4.866, 23.881], [2.852, 6.65, 18.196], [10.254, 1.53, 19.744], [7.058, 8.11, 13.743], [7.888, 8.462, 15.917], [1.073, 5.05, 16.587], [6.47, 1.497, 16.027], [5.507, 6.71, 12.777], [8.104, 4.803, 12.824], [0.319, 6.87, 19.077], [5.315, 8.023, 16.117], [5.408, 10.124, 17.791], [9.588, 3.768, 16.603], [2.358, 3.329, 15.624], [10.123, 4.341, 18.814], [5.222, 3.055, 14.713], [4.81, 10.226, 15.472], [4.624, 6.419, 14.914], [2.759, 9.971, 18.009], [1.411, 1.293, 18.349], [9.58, 9.464, 16.372], [7.968, 10.126, 18.062], [5.251, 8.202, 19.394]]}, "structure_after_r2SCAN": {"cell_angstrom": [10.5, 10.5, 29.0], "elements": "O Si O Si O O O O O O Si O Si O O O O Si O Si O O O Si O O Si O O O O Si Si Si O O Si O Si O O O O O O O Si Si Si O Si O Si Si O Si O O O O Si O Si Si O O O O O O Si O O Hf O O Hf Hf Hf Hf O Hf O O Hf O Hf Hf Hf Hf O Hf O O O Hf O O Hf Hf O O O O O O O O O O O Hf Hf O O O O O Hf O Hf Hf O Hf Hf O O O Hf O O O O O O O Hf O O O O O O O Gd O O O O O O O O Gd Gd O Gd Gd In O Gd In O O", "tags": "01110011101001001010010001100110000011100011000111010000011110111111101121121222211212222111122112211222212212121121222121121112222112111112121111111111111111111111", "positions_angstrom": [[3.092, 1.121, 7.483], [10.453, 7.583, 11.859], [5.036, 6.014, 10.021], [4.425, 9.404, 12.096], [2.183, 6.984, 5.692], [3.866, 6.94, 7.733], [1.894, 2.432, 9.225], [10.423, 6.607, 10.567], [4.75, 9.135, 13.636], [9.058, 6.115, 8.401], [1.705, 10.11, 11.117], [5.565, 9.463, 7.325], [1.804, 0.98, 8.449], [0.329, 4.467, 9.211], [3.583, 2.873, 5.669], [0.832, 9.074, 6.331], [9.568, 1.748, 9.872], [8.568, 6.41, 6.891], [1.905, 10.3, 9.518], [7.041, 9.083, 7.887], [3.903, 4.361, 7.966], [0.712, 7.011, 13.149], [1.005, 6.893, 8.004], [4.42, 4.039, 6.452], [9.868, 6.897, 6.002], [4.076, 8.033, 11.288], [7.048, 10.373, 10.51], [9.535, 0.22, 5.323], [8.294, 2.97, 7.952], [1.803, 3.669, 11.46], [3.108, 10.334, 11.877], [8.001, 0.454, 5.855], [0.483, 0.132, 6.057], [3.167, 1.306, 5.878], [6.786, 10.088, 5.117], [8.024, 4.979, 6.268], [8.414, 4.989, 14.415], [3.738, 3.15, 13.361], [8.045, 3.396, 12.121], [7.524, 7.674, 7.133], [7.779, 2.079, 5.677], [0.487, 0.898, 7.504], [7.152, 9.096, 9.493], [6.874, 2.606, 12.898], [7.997, 10.326, 7.384], [5.934, 3.531, 6.659], [3.774, 6.914, 6.088], [8.14, 2.398, 9.425], [1.712, 3.911, 9.853], [0.951, 8.743, 11.323], [7.532, 3.424, 6.6], [3.54, 5.538, 12.203], [3.947, 5.738, 8.839], [5.308, 9.598, 5.728], [4.627, 8.132, 5.377], [0.841, 7.464, 6.48], [4.285, 0.281, 5.311], [6.981, 1.26, 9.646], [5.756, 10.112, 11.423], [8.988, 8.014, 12.348], [9.662, 1.102, 11.345], [4.343, 5.45, 5.624], [0.024, 6.064, 9.068], [4.643, 6.531, 11.555], [7.846, 3.56, 10.535], [1.758, 4.573, 13.941], [7.155, 5.905, 14.768], [2.609, 5.294, 9.673], [8.42, 0.03, 11.429], [1.712, 0.873, 5.246], [2.734, 4.215, 12.672], [9.249, 2.242, 12.477], [4.466, 3.011, 21.748], [7.208, 8.192, 17.43], [5.732, 1.655, 19.095], [9.666, 8.257, 23.702], [8.163, 1.311, 14.318], [10.963, 3.006, 23.33], [3.052, 8.258, 22.23], [5.715, 3.006, 23.332], [7.187, 10.006, 21.94], [7.283, 1.163, 17.954], [8.561, 2.727, 17.926], [9.715, 6.505, 21.744], [9.731, 10.146, 19.653], [9.666, 1.259, 23.702], [10.963, 6.506, 23.33], [10.964, 10.005, 23.331], [8.3, 1.256, 22.227], [1.3, 6.388, 14.865], [3.302, 8.349, 20.031], [4.493, 3.114, 19.622], [7.045, 10.275, 14.122], [9.715, 10.005, 21.745], [4.417, 8.259, 23.706], [9.494, 6.42, 19.542], [8.27, 3.438, 15.019], [4.417, 4.763, 23.706], [3.051, 4.759, 22.231], [4.676, 6.468, 19.662], [1.022, 2.175, 16.549], [1.607, 4.756, 23.752], [4.417, 1.26, 23.705], [9.666, 4.758, 23.703], [1.938, 6.508, 21.941], [8.328, 6.652, 18.034], [9.717, 3.007, 21.744], [6.86, 8.256, 23.75], [9.776, 5.504, 15.11], [7.188, 3.006, 21.942], [0.648, 0.703, 11.712], [5.714, 10.006, 23.331], [2.134, 8.17, 18.03], [8.882, 8.296, 20.114], [6.859, 1.256, 23.753], [4.602, 4.522, 15.736], [1.937, 3.007, 21.943], [1.938, 10.008, 21.942], [8.301, 4.756, 22.227], [8.325, 1.163, 20.064], [3.05, 1.258, 22.231], [2.024, 5.012, 18.432], [0.756, 9.628, 18.449], [8.3, 8.257, 22.227], [4.658, 9.887, 19.425], [5.578, 4.75, 19.378], [9.76, 0.582, 15.053], [4.466, 10.008, 21.747], [5.714, 6.506, 23.33], [7.187, 6.506, 21.94], [4.466, 6.509, 21.746], [8.55, 4.74, 20.195], [1.039, 8.042, 16.314], [1.608, 8.257, 23.754], [4.151, 1.543, 15.627], [3.396, 1.153, 20.061], [9.465, 2.96, 19.682], [3.131, 4.832, 20.182], [3.094, 3.235, 18.149], [1.608, 1.256, 23.754], [3.096, 7.015, 14.98], [6.859, 4.755, 23.752], [3.395, 6.528, 18.083], [10.824, 1.441, 19.612], [7.355, 8.088, 13.674], [8.324, 8.401, 15.787], [1.491, 5.008, 16.533], [6.908, 1.443, 16.017], [5.78, 6.646, 12.702], [8.506, 4.786, 12.786], [0.914, 6.786, 18.972], [5.762, 7.888, 16.144], [6.066, 9.987, 17.822], [10.014, 3.723, 16.537], [2.711, 3.236, 15.535], [10.665, 4.294, 18.78], [5.586, 2.987, 14.689], [5.17, 10.134, 15.552], [4.983, 6.358, 14.877], [3.414, 9.8, 17.838], [1.996, 1.156, 18.208], [10.028, 9.441, 16.199], [8.642, 10.062, 17.913], [5.826, 8.037, 19.306]]}, "run_times": ["melt and quench of 2 cells with the learned potential PET-MAD, 64 runs (164 atoms): 2,525 to 8,018 s each on 4 vCPUs (AMD EPYC, Intel Xeon).", "r²SCAN relaxation in VASP, 128 runs (164 atoms): 1,011 to 12,956 s each on 16 vCPUs (AMD EPYC, Intel Xeon).", "HSE06 single point in VASP, 4 runs (164 atoms): 1,352 to 2,880 s each on 16 vCPUs (AMD EPYC)."]}